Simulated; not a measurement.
{"step": "SiCl3F* → SiCl2F* + Cl*", "face": "PtSi(011)", "about": "Part of a network of reactions for the thermal atomic layer deposition of PtSi on itself. The slab was cut from the crystal at rev-vdW-DF2's lattice (a = 5.657, b = 3.626, c = 5.967 Å), and is 8.2 Å thick, with its lowest 50% of atoms held and Si outermost. In rev-vdW-DF2 it had the lowest surface energy of 37 endings of 9 low-index faces that aren't polar, each in its smallest cell, at chemical potentials midway between those of the film's equilibria with its two neighbouring solids. In rev-vdW-DF2's tests of this slab with Cl, CO and an adatom, a finer k-mesh than the energies' moved an energy of adsorption by up to 0.02 eV (1.4%), and more held layers by 0.11 eV (9.7%), where the percentages are of those energies' mean size.", "method": "Plane-wave PAW DFT in our DFT code. rev-vdW-DF2 made the structures and vibrations, from starts that learned potentials proposed, and r²SCAN+rVV10, optB88-vdW and RPBE are single points on those structures. optB88-vdW is close kin to rev-vdW-DF2, so their agreement shows little, and RPBE has no dispersion, so it binds large fragments too weakly. A star marks what is adsorbed. Each fragment is alone in its cell on a clean face, where a film that grows is crowded and rough. Energies are electronic, with no zero-point energy unless they say so. The slab is Pt48Si48, with its lowest 48 atoms held, in a cell of 1.58 nm² by 27.5 Å, with a dipole correction. Its k-mesh is 2×2 shifted for structures and 2×2 shifted for energies, which are extrapolated from a Gaussian smearing of 0.2 eV. Each energy had a search for lower electronic states. rev-vdW-DF2's also tested for a magnet, and the other methods have spin only where it found one. Wavenumbers are with the slab held still, so by the reduced mass the stretch of a bond to one of its atoms is too low, by up to about half where that atom is much the lighter. Reactants and products are each at their lowest found, and apart, from runs that aren't among those timed here. For a metal complex that any cycle doses, a whole silane, H2, O2, O3 and N2O, that is only among the forms in which it lands from the gas. Free molecules and solids were relaxed in rev-vdW-DF2 too, in cells and meshes of their own, and each method has one cutoff for them and the slab. Atoms count as bonded within 1.22 times the sum of their covalent radii plus 0.1 Å, and hollows of different stacking aren't told apart.", "search": "The learned potential PET-MAD began 18 scans and 40 guesses with the bonds half made, and refined the lowest, which it also tried at 24 other places. Another learned potential climbed from 32 copies of the lowest tops. DFT tried 4 of the lowest paths, and a lower one may exist. Moves between sites and conformers are taken to be faster than the step. One calculator jumped between all these structures, which is the likely cause of any warning on its trajectory's energy.", "known_errors": ["Against 15 barriers of small molecules on Ru, Rh, Ir and NiAl, derived from measurements (three are those of functionals that match molecular beams, one of them RPBE), the mean absolute error was 0.41 eV (46% of the mean size) in rev-vdW-DF2, 0.50 (55%) in r²SCAN+rVV10, 0.35 (39%) in optB88-vdW and 0.16 (18%) in RPBE. On average rev-vdW-DF2 put the 7 from the gas 0.56 eV (77%) too low, the 5 splittings on the surface 0.29 eV (31%) too low and the 3 recombinations 0.28 eV (22%) too high. In rev-vdW-DF2, 29 differences between them of over 0.2 eV (0.87 on average) were 58% off, and 86% had the right sign. So rev-vdW-DF2 missed our pass mark (0.2 eV and 25%, with differences under 50% off and 85% right in sign). RPBE met it. Trends between faces are barely tested. No measured case had a halogen, a precursor or a large ligand, or was on Mo or a silicide.", "A random 162 steps were searched again on PET-MAD alone, about three times as hard and from another seed. In rev-vdW-DF2 its top was over 0.1 eV lower (about 14% of a typical barrier) in 24, and that much higher in 11. Only 10 of the lower ones were converged saddles that lead to the products, and those were at most 0.5 eV lower.", "As a test of the program alone, VASP made r²SCAN+rVV10 single points on the same structures for 1099 steps of smaller fragments without spin. Its barriers differed from our DFT code's by a mean 0.004 eV (0.6% of their mean size), and by at most 0.03."], "outcome": "The top is a saddle that was converged on DFT's forces, with a negative curvature along its mode. DFT relaxations from its two sides gave the structures before and after it. Those could stop at 0.05 eV/Å, so either may be a shelf and no true minimum.", "top_above_the_reactants_eV": {"rev-vdW-DF2": 0.42, "r²SCAN+rVV10": 0.44, "optB88-vdW": 0.44, "RPBE": 0.66, "range": "0.24 eV, 49% of their mean size (0.02 eV without RPBE)"}, "top_above_the_free_molecule_eV": {"rev-vdW-DF2": 0.05, "r²SCAN+rVV10": 0.01, "optB88-vdW": -0.05, "RPBE": 0.89, "range": "0.94 eV, 376% of their mean size (0.10 eV without RPBE)", "signs": "differ"}, "reaction_energy_eV": {"rev-vdW-DF2": -1.38, "r²SCAN+rVV10": -1.62, "optB88-vdW": -1.34, "RPBE": -1.31, "range": "0.31 eV, 22% of their mean size (0.28 eV without RPBE)", "signs": "agree"}, "rates": {"about": "By transition-state theory, at kT/h over the highest in free energy of the top and the two sides, with no tunnelling, diffusion or count of equivalent paths. Where two fragments meet, a constant is per site, and is to be multiplied by both coverages. The adsorbate's atoms vibrate harmonically on a rigid slab, with imaginary modes and those under 50 cm⁻¹ raised to that, which understates the entropy of what is loosely bound.", "°C": [200, 300, 400], "forward": {"rev-vdW-DF2_zero_point_change_to_the_top_eV": -0.02, "rev-vdW-DF2_prefactor_over_the_top_at_300_°C_per_s": "1.3e+12", "log10_rate_constant_per_s": {"rev-vdW-DF2": [7.8, 8.6, 9.1], "r²SCAN+rVV10": [7.7, 8.5, 9.0], "optB88-vdW": [7.6, 8.4, 9.0], "RPBE": [5.3, 6.5, 7.4], "range": [2.5, 2.1, 1.7], "range_without_RPBE": [0.2, 0.2, 0.1]}}, "backward": {"rev-vdW-DF2_zero_point_change_to_the_top_eV": -0.01, "rev-vdW-DF2_prefactor_over_the_top_at_300_°C_per_s": "2.7e+12", "log10_rate_constant_per_s": {"rev-vdW-DF2": [-6.7, -3.4, -1.0], "r²SCAN+rVV10": [-9.4, -5.5, -2.9], "optB88-vdW": [-6.4, -3.1, -0.8], "RPBE": [-8.4, -4.8, -2.2], "range": [3.0, 2.4, 2.1], "range_without_RPBE": [3.0, 2.4, 2.1]}}, "from_the_gas": {"about": "Of an ideal gas that is trapped at every collision, and then either leaves or takes this step, on 15 sites a nm².", "collisions_per_site_and_s_at_10_Pa": [6500.0, 5900.0, 5500.0], "log10_chance_per_collision": {"rev-vdW-DF2": [-4.9, -4.6, -4.4], "r²SCAN+rVV10": [-4.5, -4.3, -4.1], "optB88-vdW": [-3.8, -3.7, -3.6], "RPBE": [-13.8, -12.0, -10.7], "range": [10.0, 8.3, 7.1], "range_without_RPBE": [1.1, 0.9, 0.8]}}}, "in_rev-vdW-DF2": {"apart": {"SiCl3F*": "no bond to the slab", "Cl*": "Cl to 1 Si", "SiCl2F*": "Si to 1 Si"}, "along_the_path": {"before": {"eV_against_the_top_on_the_structures_mesh": -0.4, "parting_Si2–Cl5_Å": 2.03, "bonded": "no bond to the slab"}, "top": {"eV_against_the_top_on_the_structures_mesh": 0.0, "parting_Si2–Cl5_Å": 2.11, "bonded": "Si to 1 Si"}, "after": {"eV_against_the_top_on_the_structures_mesh": -1.78, "parting_Si2–Cl5_Å": 4.03, "bonded": "Si to 1 Si; Cl to 1 Si"}}, "at_the_top": {"bonds_to_the_slab_Å": {"Si2–Si(s)": [2.68]}, "own_bonds_Å": {"F1–Si2": 1.61, "Si2–Cl3": 2.1, "Si2–Cl4": 2.09, "Si2–Cl5": 2.11}, "bader_charge_e": -0.27, "bader_charges_e": {"F1": -0.84, "Si2": 2.71, "Cl3": -0.71, "Cl4": -0.72, "Cl5": -0.71}, "work_function_eV": {"clean": 5.07, "with_it": 5.72}, "largest_move_of_a_slab_atom_Å": 0.08, "wavenumbers_cm-1": "57i 16 24 30 68 74 132 137 178 290 290 346 505 530 803", "structure_Å": "F1 0.00 0.00 4.30; Si2 0.28 0.03 2.71; Cl3 1.84 -1.37 2.73; Cl4 0.72 2.07 2.59; Cl5 -1.66 -0.61 2.16; Si(s) 0.82 -0.04 0.08"}}, "notes": ["SiCl3F* is taken as it lands from the gas, with no full bond from its Si to the slab. A form with one may be much lower, and may be the one in which it lands on another face.", "In RPBE the reactant lies above the free molecule at this structure, so that method's rates here mean little."], "run_times": ["a search for a fragment's poses with the learned potential PET-MAD (101 atoms): 784 s on 16 vCPUs (Intel Xeon).", "a search for a step's saddles with the learned potential PET-MAD (101 atoms): 3,264 s on 16 vCPUs (Intel Xeon).", "rev-vdW-DF2 search for a saddle and its ends in our DFT code, with the learned potential PET-MAD choosing the steps, 2 runs (101 atoms): 1,149 to 1,196 s each on 16 vCPUs (AMD EPYC).", "rev-vdW-DF2 relaxation of a slab in our DFT code (96 atoms): 43 s on 16 vCPUs (AMD EPYC).", "rev-vdW-DF2 single point on a slab in our DFT code, with a search for lower electronic states, 3 runs (96 to 101 atoms): 36 to 480 s each on 16 vCPUs (AMD EPYC, Intel Xeon).", "r²SCAN+rVV10 single point on a slab in our DFT code, with a search for lower electronic states, 2 runs (96 to 101 atoms): 139 to 471 s each on 16 vCPUs (AMD EPYC, Intel Xeon).", "optB88-vdW single point on a slab in our DFT code, with a search for lower electronic states, 2 runs (96 to 101 atoms): 39 to 61 s each on 16 vCPUs (AMD EPYC, Intel Xeon).", "RPBE single point on a slab in our DFT code, with a search for lower electronic states, 2 runs (96 to 101 atoms): 25 to 32 s each on 16 vCPUs (AMD EPYC).", "searches for saddles and their ends with a learned potential, and not DFT (101 atoms): 18 s on one shared H100.", "rev-vdW-DF2 force constants of an adsorbate by finite differences in our DFT code (101 atoms): 1,179 s on 16 vCPUs (AMD EPYC)."]}